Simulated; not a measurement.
{"formula": "MgMn6O12", "space_group": "Cc", "property": "relaxed structure and formation energy", "method": {"name": "r²SCAN+U (U = 1.7 eV on Mn)", "program": "dft", "known_error": "On oxides and halides with a U in our tests, it missed measured formation enthalpies by 0.03 eV per atom and volumes by 1% on average. Its competing phases and elements may have used any of our builds. Put on one zero, their energies agreed within 0.13 meV per atom in nine of ten, but about one magnetic run in fifty ended in another state."}, "notes": ["A learned potential took the relaxation's first steps, and DFT finished it. No distortion of lower symmetry was looked for, except any that an order of spins or orbitals brings, so the crystal may be unstable against one.", "The hull is built from a list of measured and predicted phases of these elements, in the same method. Most of those were relaxed by a learned potential and then loosely by DFT, which in a few left the potential's cell as it was.", "The energies of the metals with a U, and of O₂, F₂ and Cl₂, each have a shift that is fitted to measured formation enthalpies.", "A label such as Mn1 counts that element's sites, in the structure's order.", "The formation energy is relative to hcp Mg, Mn's fitted energy and O₂'s fitted energy.", "In our tests on oxides, the gap in r²SCAN with a U missed measured ones by 0.5 eV on average, and was about as often too wide as too narrow.", "r²SCAN+U can choose the wrong magnetic order, or give one to a crystal that really has none."], "caution": "Some of these results are doubtful; see the notes after them.", "values": {"formation_energy_eV_per_atom": -2.007, "energy_above_hull_meV_per_atom": 25, "band_gap_eV": 1.64, "density_g_per_cm3": 4.61, "volume_Å3_per_atom": 10.36, "magnetic_order": "antiferromagnetic", "kind_of_order_is_decided_in_this_method": true, "net_moment_μB_per_formula_unit": 0.0, "dimensions_of_bonding": 3, "is_polar": true, "nearest_neighbours_Å": {"Mn–O": 1.82, "Mg–O": 1.96}, "neighbours": {"Mg": "6 O at 1.96 to 2.15 Å [MgO₆ octahedron, angles 76 to 113°]", "Mn1": "6 O (4 at 1.88 to 1.94, 1 at 2.19 and 1 at 2.48 Å) [MnO₆ octahedron, uneven bonds, angles 82 to 98°]", "Mn2": "6 O (5 at 1.88 to 2.13 and 1 at 2.55 Å) [MnO₆ octahedron, uneven bonds, angles 81 to 98°]", "Mn3, Mn4, Mn5 and Mn6": "6 O at 1.82 to 2.00 Å [MnO₆ octahedron, angles 80 to 109°]", "O1, O11 and O12": "3 Mn at 1.82 to 1.90 Å", "O2, O3, O4 and O8": "3 Mn at 1.93 to 2.00 Å and 1 Mg at 1.96 to 2.08 Å", "O5 and O6": "3 Mn (2 at 1.85 and 1 at 2.13 to 2.19 Å, the nearest two 99 to 101° apart)", "O7 and O9": "3 Mn (2 at 1.86 to 1.89 and 1 at 2.48 to 2.55 Å, the nearest two 99° apart) and 1 Mg at 2.15 Å", "O10": "3 Mn (1 at 1.86 and 2 at 1.94 Å)"}, "shortest_distances_of_other_pairs_Å": {"Mg–Mn": 2.61, "Mn–Mn": 2.82}, "lowest_mixture_of_other_formulas": [{"formula": "Mn5O8", "space_group": "C2/m", "share_of_atoms": 0.342, "formation_energy_eV_per_atom": -1.976, "structure_is_from": "the Materials Project"}, {"formula": "Mg2Mn3O8", "space_group": "R-3m", "share_of_atoms": 0.342, "formation_energy_eV_per_atom": -2.27, "structure_is_by_analogy": true}, {"formula": "MnO2", "space_group": "P4_2/mnm", "share_of_atoms": 0.316, "formation_energy_eV_per_atom": -1.836, "structure_is_from": "the Materials Project"}], "energy_above_that_mixture_meV_per_atom": 25}, "structure": {"cell": {"a": 9.745, "b": 5.67, "c": 14.284, "beta": 94.14}, "sites": [["Mg", "4a", 0.0007, 0.126, -0.0002], ["Mn", "4a", 0.0156, 0.1245, 0.3042], ["Mn", "4a", 0.0213, 0.3743, 0.8013], ["Mn", "4a", 0.2333, 0.3751, 0.4717], ["Mn", "4a", 0.2669, 0.1246, 0.9741], ["Mn", "4a", 0.2697, 0.1236, 0.6544], ["Mn", "4a", 0.2697, 0.373, 0.1544], ["O", "4a", 0.1045, 0.3735, 0.3725], ["O", "4a", 0.1063, 0.1251, 0.8785], ["O", "4a", 0.1544, 0.1114, 0.5348], ["O", "4a", 0.1542, 0.3607, 0.0352], ["O", "4a", 0.1753, 0.1246, 0.204], ["O", "4a", 0.1766, 0.3752, 0.7032], ["O", "4a", 0.3521, 0.1418, 0.4292], ["O", "4a", 0.3545, 0.3751, 0.5874], ["O", "4a", 0.3531, 0.3909, 0.9297], ["O", "4a", 0.3641, 0.1245, 0.091], ["O", "4a", 0.4127, 0.1241, 0.7478], ["O", "4a", 0.4149, 0.3738, 0.2466]], "relaxed_in": "r²SCAN+U (U = 1.7 eV on Mn)", "before_relaxation": {"source": "a calculated one from the Materials Project", "space_group": "Cc", "cell": {"a": 9.894, "b": 5.808, "c": 14.493, "beta": 93.58}, "sites": [["Mg", "4a", 0, 0.126, 0], ["Mn", "4a", 0.0165, 0.1242, 0.3041], ["Mn", "4a", 0.0192, 0.3748, 0.8018], ["Mn", "4a", 0.2321, 0.3753, 0.4717], ["Mn", "4a", 0.2673, 0.1244, 0.9737], ["Mn", "4a", 0.2695, 0.1224, 0.6544], ["Mn", "4a", 0.2698, 0.3735, 0.1543], ["O", "4a", 0.0979, 0.3762, 0.3751], ["O", "4a", 0.1041, 0.1249, 0.8791], ["O", "4a", 0.1538, 0.1088, 0.5352], ["O", "4a", 0.1543, 0.3583, 0.0355], ["O", "4a", 0.1752, 0.126, 0.2056], ["O", "4a", 0.1756, 0.3749, 0.7052], ["O", "4a", 0.3529, 0.1438, 0.4288], ["O", "4a", 0.3532, 0.3741, 0.5871], ["O", "4a", 0.3534, 0.393, 0.9287], ["O", "4a", 0.3647, 0.1251, 0.0908], ["O", "4a", 0.4138, 0.1249, 0.7481], ["O", "4a", 0.418, 0.3761, 0.246]]}}, "notes_on_the_results": {"notes": ["Through its 6 O, Mg shares faces with 2 Mn, edges with 2 Mn, and corners with 8 Mn. Through their 6 O, Mn1 and Mn2 each share edges with 1 Mg and 2 Mn, and corners with 8 Mn (Mn–O–Mn 123 to 134°). Through their 6 O, Mn3 and Mn4 each share a face with 1 Mg, edges with 4 Mn, and corners with 2 Mg and 4 Mn (Mn–O–Mn 123 to 134°). Through their 6 O, Mn5 and Mn6 each share edges with 4 Mn, and corners with 2 Mg and 4 Mn (Mn–O–Mn 129 to 131°).", "Another structure of this formula, one from the Materials Project in space group P2/m, lies 130 meV per atom above the crystal.", "Occupations of the d shells' natural orbitals, out of 1 for each spin, with U = 1.7 eV on Mn: Mn1, majority 0.99 × 3, 0.96, 0.44 and minority 0.26, 0.13, 0.09, 0.08, 0.07; Mn2, majority 0.99 × 3, 0.96, 0.44 and minority 0.26, 0.13, 0.09, 0.08 × 2; Mn3, majority 0.99 × 3, 0.50, 0.49 and minority 0.32, 0.31, 0.15, 0.12, 0.11; Mn4, majority 0.99 × 3, 0.51, 0.49 and minority 0.32, 0.31, 0.13 × 2, 0.12. Other sites are left out.", "The electrons with a U may settle in several states, and this is the lowest that a search found in this cell.", "Whether the band gap is direct is left open, since the calculated cell is nearly 4 copies of a smaller one, whose bands it folds together."]}, "run_times": {"relaxation_and_ground_state": ["The learned potential PET-OMat, first guess at the structure, which DFT may not use (38 atoms): 13 s on 4 vCPUs (AMD EPYC).", "r²SCAN+U single point, 81 runs (spin-polarised): from 15 s (38 atoms, 16 k-points, light settings) to 4.7 min (76 atoms, 64 k-points) on 16 vCPUs (AMD EPYC), summing to 56 min.", "r²SCAN+U search for the lowest filling of the orbitals, 2 runs (38 atoms, 9 k-points, spin-polarised, light settings): 58 s to 2.8 min each on 4 vCPUs (AMD EPYC).", "r²SCAN+U relaxation, 8 runs (spin-polarised): from 32 s (38 atoms, 24 k-points, 6 steps) to 2.3 min (76 atoms, 16 k-points, 6 steps) on 16 vCPUs (AMD EPYC), summing to 8.1 min.", "r²SCAN+U single point with band energies, 3 runs (38 atoms, 128 k-points, spin-polarised): from 1.9 min (bands at 30 k-points) to 3.8 min (bands at 108 k-points) on 16 vCPUs (AMD EPYC), summing to 8.3 min.", "Together these used 19 vCPU-hours."]}}